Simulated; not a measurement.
{"formula": "Ba3Cu2Sn7", "space_group": "Cmmm", "property": "Mössbauer parameters", "of": {"nucleus": "119Sn"}, "method": {"name": "r²SCAN", "program": "dft", "known_error": "In our tests its isomer shifts missed 27 measured ones by 0.12 mm/s on average, and its splittings were typically a quarter off, and too large for tin(II)."}, "notes": ["The parameters are for atoms at rest. Velocities are for the γ ray of 23.87 keV. The splitting has the sign of eQVzz, for the excited level's tabulated quadrupole moment Q of −132 mb (Stone, IAEA, INDC(NDS)-0833, 2021). A site's number counts its element's sites in the structure's order.", "The isomer shift is against CaSnO₃ or SnO₂, from the density at the nucleus by a straight line that is fitted to the measured shifts of 27 sites. How well it ranks similar crystals hasn't been tested.", "Spin–orbit coupling is left out, which can move the gradients at and beside Sn. In our tests it moved some heavy elements' by next to nothing, and Bi's in Bi₂Se₃ by over half.", "Where the asymmetry is near 1, the signs and Vzz's axis say little."], "values": {"sites": {"Sn1": {"isomer_shift_mm_per_s": 2.77, "quadrupole_splitting_mm_per_s": -1.26, "Vzz_1e21_V_per_m2": 15.1, "asymmetry": 0.04, "Vzz_axis": "along b"}, "Sn2": {"isomer_shift_mm_per_s": 2.04, "quadrupole_splitting_mm_per_s": 1.21, "Vzz_1e21_V_per_m2": 12.7, "asymmetry": 0.98}, "Sn3": {"isomer_shift_mm_per_s": 2.32, "quadrupole_splitting_mm_per_s": -1.53, "Vzz_1e21_V_per_m2": 17.9, "asymmetry": 0.4, "Vzz_axis": "along c"}, "Sn4": {"isomer_shift_mm_per_s": 2.4, "quadrupole_splitting_mm_per_s": 1.3, "Vzz_1e21_V_per_m2": 13.6, "asymmetry": 0.99}}, "mean_isomer_shift_mm_per_s": 2.33}, "structure": {"cell": {"a": 4.77, "b": 29.089, "c": 4.927}, "sites": [["Ba", "2a", 0, 0, 0], ["Ba", "4j", 0, 0.3174, 0.5], ["Cu", "4i", 0, 0.1296, 0], ["Sn", "2c", 0.5, 0, 0.5], ["Sn", "4i", 0, 0.2208, 0], ["Sn", "4i", 0, 0.4118, 0], ["Sn", "4j", 0, 0.0867, 0.5]], "relaxed_in": "r²SCAN", "starting_structure": "a calculated one from the Alexandria database"}, "ground_state": {"method": "r²SCAN", "program": "dft", "energy_above_hull_meV_per_atom": 89, "magnetic_order": "none"}, "notes_on_the_results": {"notes": ["At Sn1, a coarser mesh of k-points changes the quadrupole splitting by 0.06 mm/s.", "At Sn2 the asymmetry is so near 1 that the quadrupole splitting and Vzz have no sign.", "At Sn4 the asymmetry is so near 1 that the quadrupole splitting and Vzz have no sign.", "By Löwdin's projections, Sn1's valence shell holds 1.55 s and 2.28 p electrons, of which the p orbital along the axis of Vzz holds 0.66 electrons, and the two across it 0.81 each on average; Sn3's valence shell holds 1.52 s and 2.70 p electrons, of which the p orbital along the axis of Vzz holds 0.75 electrons, and the two across it 0.97 each on average; Sn4's valence shell holds 1.53 s and 2.62 p electrons, of which the p orbital along the axis of Vzz holds 0.76 electrons, and the two across it 0.93 each on average. These counts move charge from anions to cations, so they compare only between sites with like neighbours, and to about 0.03 electron. In our tests such counts followed large changes of a gradient, but not always those of about 10%. In a few test crystals an s electron was worth about +3.6 mm/s of shift, and a p electron −0.4."]}, "run_times": {"this_property": ["r²SCAN single point with electric field gradients, 2 runs (12 atoms): 20 s (384 k-points) and 21 s (630 k-points) on 16 vCPUs (Intel Xeon).", "r²SCAN single point (12 atoms, 384 k-points): 39 s on 16 vCPUs (Intel Xeon).", "Together these used 21 vCPU-minutes."]}}